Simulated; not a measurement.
{"formula": "K3Pu2O5F2", "space_group": "I4/mmm", "property": "band gap", "method": {"name": "HSE06, without phonons or spin–orbit coupling", "program": "dft", "known_error": "We have no test on such magnets, and in our tests on four magnetic dioxides of actinides HSE06 missed the measured gap by 0.3 eV on average."}, "notes": ["Whether the gap is direct is judged in the zone of the magnetic cell, which is twice as large as the crystal's primitive cell and folds its bands.", "HSE06 with spin–orbit coupling isn't set up here for magnets.", "Spin–orbit coupling, which is left out, splits a partly filled f shell, and may change this gap markedly.", "The remaining notes are on the crystal's structure and ground state.", "A partly filled 5f shell has several states in r²SCAN, and a calculation can end in one that is up to 0.1 eV per atom above the lowest, with another gap and another ranking of the magnetic orders.", "r²SCAN can give a metal moments that are too large, or that the real one lacks, and can choose the wrong order."], "caution": "The crystal's structure or ground state is in some doubt; see the notes after the results.", "values": {"band_gap_eV": 1.97, "gap_type": "indirect", "least_direct_gap_eV": 2.84, "band_gap_with_spin_orbit_eV": null}, "structure": {"cell": {"a": 4.272, "c": 22.457}, "sites": [["K", "2a", 0, 0, 0], ["K", "4e", 0, 0, 0.1864], ["Pu", "4e", 0, 0, 0.4048], ["O", "2b", 0, 0, 0.5], ["O", "8g", 0, 0.5, 0.0996], ["F", "4e", 0, 0, 0.3023]], "relaxed_in": "r²SCAN", "starting_structure": "a calculated one from the Alexandria database"}, "ground_state": {"method": "r²SCAN", "program": "dft", "energy_above_hull_meV_per_atom": 101, "band_gap_eV": 0.0, "band_gap_with_spin_orbit_eV": 0.0, "magnetic_order": "antiferromagnetic"}, "notes_on_the_results": {"notes": ["The structure was relaxed as a metal's, since r²SCAN leaves it no gap.", "The remaining notes are on the crystal's structure and ground state.", "The ground state's moments on plutonium are the spins alone, without the orbital moments that spin–orbit coupling brings. The real moments on plutonium, and their order, may be quite different, or they may vanish.", "r²SCAN puts the filled 5f levels of plutonium too high and the empty ones too low, which can close a gap. Such salts are usually insulators, so the real crystal may well have a gap."]}, "run_times": {"this_property": ["HSE06 single point with band energies, 2 runs (24 atoms, 60 k-points, bands at 6 k-points, spin-polarised): 12 to 20 min each on 32 vCPUs (Intel Xeon).", "PBEsol+U single point, 2 runs (24 atoms, 9 k-points, spin-polarised): 30 to 52 s each on 4 vCPUs (Intel Xeon).", "PBEsol+U search for the lowest filling of the orbitals (24 atoms, 9 k-points, spin-polarised, light settings): 7.8 min on 4 vCPUs (Intel Xeon).", "Together these used 18 vCPU-hours."]}}